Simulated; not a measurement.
{"formula": "Y6Ag3Al", "space_group": "P2_1/m", "property": "relaxed structure and formation energy", "method": {"name": "r²SCAN", "program": "dft", "known_error": "On alloys and other crystals with few anions or none in our tests, it missed measured formation enthalpies by 0.05 eV per atom and volumes by 1.5% on average. Its competing phases and elements may have used any of our builds. Put on one zero, their energies agreed within 0.13 meV per atom in nine of ten, but about one magnetic run in fifty ended in another state."}, "notes": ["The hull is built from a list of measured and predicted phases of these elements, in the same method. Most of those were relaxed by a learned potential and then loosely by DFT, which in a few left the potential's cell as it was.", "In our tests the cohesive energies of 22 transition metals missed by 0.4 eV per atom on average, and a compound carries its elements' errors in proportion.", "The states at the Fermi level are averaged over about 0.1 eV.", "A label such as Y1 counts that element's sites, in the structure's order.", "The formation energy is relative to hcp Y (ferromagnetic in r²SCAN, unlike the real metal; the moments lower that metal by about 40 meV per Y atom), fcc Ag and fcc Al.", "Our list of phases has no other structure of this formula, so none was compared."], "values": {"formation_energy_eV_per_atom": -0.243, "energy_above_hull_meV_per_atom": 54, "cohesive_energy_eV_per_atom": 3.93, "band_gap_eV": 0.0, "states_at_fermi_level_per_eV_per_atom": 0.72, "unenhanced_sommerfeld_coefficient_mJ_per_K2_per_mol_of_atoms": 1.69, "density_g_per_cm3": 5.64, "volume_Å3_per_atom": 26.02, "magnetic_order": "none", "dimensions_of_bonding": 3, "is_polar": false, "nearest_neighbours_Å": {"Y–Ag": 2.81, "Y–Al": 3.03}, "neighbours": {"Y1": "6 Ag (4 at 3.05 to 3.23 and 2 at 3.64 Å) and 7 Y at 3.62 to 3.85 Å", "Y2": "5 Ag (4 at 2.86 to 3.05 and 1 at 3.76 Å), 1 Al at 3.07 Å and 7 Y at 3.43 to 3.83 Å", "Y3": "3 Ag (1 at 3.03 and 2 at 3.15 Å), 3 Al (2 at 3.03 and 1 at 3.22 Å) and 7 Y at 3.51 to 3.80 Å", "Y4": "3 Ag (2 at 3.24 and 1 at 3.39 Å), 8 Y at 3.30 to 3.85 Å and 2 Al at 3.54 Å", "Y5": "4 Ag (1 at 2.81, 2 at 2.98 and 1 at 3.68 Å), 1 Al at 3.12 Å and 6 Y at 3.30 to 3.80 Å", "Y6": "4 Ag (1 at 2.89, 1 at 3.04 and 2 at 3.29 Å), 3 Al (2 at 3.27 and 1 at 3.74 Å) and 6 Y at 3.51 to 3.62 Å", "Ag1": "8 Y (7 at 3.03 to 3.29 and 1 at 3.76 Å) and 2 Ag at 3.16 Å", "Ag2": "10 Y at 2.98 to 3.68 Å", "Ag3": "7 Y at 2.81 to 3.16 Å, 2 Ag at 3.16 Å and 1 Al at 3.50 Å", "Al": "10 Y at 3.03 to 3.74 Å and 1 Ag at 3.50 Å"}, "lowest_mixture_of_other_formulas": [{"formula": "Y2Ag", "space_group": "Pnma", "share_of_atoms": 0.45, "formation_energy_eV_per_atom": -0.221, "structure_is_by_analogy": true}, {"formula": "YAg", "space_group": "Pm-3m", "share_of_atoms": 0.3, "formation_energy_eV_per_atom": -0.323, "structure_is_from": "the Materials Project"}, {"formula": "Y3Al2", "space_group": "I4/mcm", "share_of_atoms": 0.25, "formation_energy_eV_per_atom": -0.4, "structure_is_by_analogy": true}], "energy_above_that_mixture_meV_per_atom": 54}, "structure": {"cell": {"a": 9.11, "b": 5.02, "c": 11.703, "beta": 103.51}, "sites": [["Y", "2e", 0.0168, 0.25, 0.1138], ["Y", "2e", 0.1435, 0.25, 0.7085], ["Y", "2e", 0.3631, 0.25, 0.3532], ["Y", "2e", 0.6151, 0.25, 0.1672], ["Y", "2e", 0.6468, 0.25, 0.8923], ["Y", "2e", 0.7632, 0.25, 0.4828], ["Ag", "2e", 0.0394, 0.25, 0.3781], ["Ag", "2e", 0.2776, 0.25, 0.9685], ["Ag", "2e", 0.8405, 0.25, 0.7368], ["Al", "2e", 0.4469, 0.25, 0.6364]], "relaxed_in": "r²SCAN", "before_relaxation": {"source": "a calculated one from the Alexandria database", "space_group": "P2_1/m", "cell": {"a": 9.19, "b": 5.05, "c": 11.577, "beta": 103.76}, "sites": [["Y", "2e", 0.0053, 0.25, 0.1142], ["Y", "2e", 0.1485, 0.25, 0.6972], ["Y", "2e", 0.3556, 0.25, 0.3439], ["Y", "2e", 0.6153, 0.25, 0.1667], ["Y", "2e", 0.6439, 0.25, 0.8889], ["Y", "2e", 0.7443, 0.25, 0.4835], ["Ag", "2e", 0.0374, 0.25, 0.3898], ["Ag", "2e", 0.274, 0.25, 0.9677], ["Ag", "2e", 0.8528, 0.25, 0.7433], ["Al", "2e", 0.4517, 0.25, 0.6289]]}}, "notes_on_the_results": {"notes": ["DFT reaches this structure both by itself and after a learned potential has taken the relaxation's first steps. No distortion of lower symmetry was looked for, except any that an order of spins or orbitals brings, so the crystal may be unstable against one.", "No lower state came from starting with parallel or opposed spins."]}, "run_times": {"relaxation_and_ground_state": ["The learned potential PET-MAD, first guess at the structure, which DFT may not use (20 atoms): 8 s on 4 vCPUs (Intel Xeon).", "r²SCAN single point, 2 runs (20 atoms, 18 k-points, spin-polarised): 89 s to 1.7 min each on 4 vCPUs (Intel Xeon).", "r²SCAN single point, 14 runs (20 atoms): from 6 s (60 k-points, light settings) to 57 s (60 k-points, spin-polarised, light settings) on 16 vCPUs, summing to 6.9 min.", "r²SCAN relaxation, 2 runs (20 atoms): 12 s (32 k-points, 5 steps) and 53 s (80 k-points, 7 steps) on 16 vCPUs (Intel Xeon).", "r²SCAN single point with band energies (20 atoms, 96 k-points, bands at 160 k-points): 28 s on 16 vCPUs (Intel Xeon).", "Together these used 2.5 vCPU-hours."]}}